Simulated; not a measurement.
{"formula": "Nb6PtAl", "space_group": "Pm-3", "property": "relaxed structure and formation energy", "method": {"name": "r²SCAN", "program": "dft", "known_error": "On alloys and other crystals with few anions or none in our tests, it missed measured formation enthalpies by 0.05 eV per atom and volumes by 1.5% on average. Its competing phases and elements may have used one too. Put on one zero, their energies agreed within 0.13 meV per atom in nine of ten, but about one magnetic run in fifty ended in another state."}, "notes": ["A learned potential took the relaxation's first steps, and DFT finished it. No distortion of lower symmetry was looked for, except any that an order of spins or orbitals brings, so the crystal may be unstable against one.", "The values with spin–orbit coupling rest on a further run, with no atom moved and the spins started along c. All the others leave it out.", "The hull is built from a list of measured and predicted phases of these elements, in the same method. Most of those were relaxed by a learned potential and then loosely by DFT, which in a few left the potential's cell as it was.", "In our tests the cohesive energies of 22 transition metals missed by 0.4 eV per atom on average, and a compound carries its elements' errors in proportion.", "The states at the Fermi level are averaged over about 0.1 eV.", "The formation energy is relative to bcc Nb, fcc Pt and fcc Al.", "Our list of phases has no other structure of this formula, so none was compared."], "caution": "Some of these results are doubtful; see the notes after them.", "values": {"formation_energy_eV_per_atom": -0.359, "energy_above_hull_meV_per_atom": 16, "cohesive_energy_eV_per_atom": 6.34, "band_gap_eV": 0.0, "states_at_fermi_level_per_eV_per_atom": 1.33, "unenhanced_sommerfeld_coefficient_mJ_per_K2_per_mol_of_atoms": 3.13, "density_g_per_cm3": 9.34, "volume_Å3_per_atom": 17.32, "magnetic_order": "ferromagnetic", "kind_of_order_is_decided_in_this_method": false, "net_moment_μB_per_formula_unit": 0.8, "formation_energy_with_spin_orbit_eV_per_atom": -0.366, "band_gap_with_spin_orbit_eV": 0.0, "dimensions_of_bonding": 3, "is_polar": false, "nearest_neighbours_Å": {"Nb–Nb": 2.57, "Nb–Pt": 2.89, "Nb–Al": 2.9}, "neighbours": {"Nb": "10 Nb (1 at 2.57, 1 at 2.61 and 8 at 3.17 Å), 2 Pt at 2.89 Å and 2 Al at 2.90 Å", "Pt": "12 Nb at 2.89 Å [icosahedron]", "Al": "12 Nb at 2.90 Å [icosahedron]"}, "lowest_mixture_of_other_formulas": [{"formula": "Nb13Pt3", "space_group": "Fm-3", "share_of_atoms": 0.64, "formation_energy_eV_per_atom": -0.37, "structure_is_from": "our own calculations"}, {"formula": "Nb2Al", "space_group": "P4_2/mnm", "share_of_atoms": 0.33, "formation_energy_eV_per_atom": -0.349, "structure_is_from": "the Materials Project"}, {"formula": "Nb2PtAl3", "space_group": "P6_3/mmc", "share_of_atoms": 0.03, "formation_energy_eV_per_atom": -0.77, "structure_is_from": "OQMD"}], "energy_above_that_mixture_meV_per_atom": 16}, "structure": {"cell": {"a": 5.175}, "sites": [["Nb", "6f", 0.2478, 0, 0.5], ["Pt", "1a", 0, 0, 0], ["Al", "1b", 0.5, 0.5, 0.5]], "relaxed_in": "r²SCAN", "before_relaxation": {"source": "a calculated one, made by putting other elements into a structure from the Materials Project or the Crystallography Open Database and relaxing it with the learned potential PET-OMat", "space_group": "Pm-3", "cell": {"a": 5.209}, "sites": [["Nb", "6f", 0.2492, 0, 0.5], ["Pt", "1a", 0, 0, 0], ["Al", "1b", 0.5, 0.5, 0.5]]}}, "notes_on_the_results": {"notes": ["The relaxed crystal is itself among the listed phases, one built by analogy with a form of V₆PtAl.", "The magnetic order is undecided, since the lowest states are too close to rank with confidence. DFT often gives a metal weak moments that the real one lacks, so this one's may not be real.", "Its states at the Fermi level have no value with spin–orbit coupling, since the ground state and the further runs with it and without it don't all have the same net moment, which may or may not be the coupling's doing.", "The moments vanish in a run with spin–orbit coupling, so the magnetic order that is given may exist only without it."]}, "run_times": {"relaxation_and_ground_state": ["r²SCAN single point, 7 runs (8 atoms): from 9 s (54 k-points, spin-polarised) to 43 s (432 k-points, spin-polarised, light settings) on 4 vCPUs (AMD EPYC), summing to 2.6 min.", "r²SCAN single point, 3 runs (spin-polarised, light settings): from 10 s (16 atoms, 6×6×6 k-mesh) to 13 s (8 atoms, 432 k-points) on 16 vCPUs (AMD EPYC), summing to 36 s.", "r²SCAN relaxation (8 atoms, 250 k-points, 5 steps): 13 s on 4 vCPUs (AMD EPYC).", "r²SCAN single point with band energies (8 atoms, 686 k-points, bands at 100 k-points, spin-polarised): 12 s on 16 vCPUs (AMD EPYC).", "r²SCAN single point with density of states (8 atoms, 128 k-points, 1,024-point k-mesh for the density of states, spin-polarised): 22 s on 4 vCPUs (AMD EPYC).", "r²SCAN+SOC single point with density of states (8 atoms, 128 k-points, 1,024-point k-mesh for the density of states): 1.9 min on 16 vCPUs (AMD EPYC).", "Together these used 56 vCPU-minutes."]}}